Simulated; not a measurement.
{"material": "amorphous Hf₀.₉Be₀.₁O₁.₉ on monolayer MoSe₂", "family": "amorphous insulators on monolayer channels", "design": {"channel": "MoSe2", "host": "Hf", "guest": "Be", "share": 0.1, "nitrogen": 0}, "what": "one cell of amorphous Hf₀.₉Be₀.₁O₁.₉", "formula": "Be4Hf32O68", "method": "Quenched from the melt with the learned potential PET-MAD, which also gave the vibrations, and relaxed with its cell in r²SCAN (our DFT code). The gap with vibrations is from one snapshot, so its difference from the gap at rest is noisy. A gap is at Γ. It passes over one filled level for every 20 anions, and up to as many empty ones that are spread over fewer than ten atoms. The optical permittivity is from r²SCAN in VASP.", "check_against_measurements": {"summary": "This method failed its check, against 20 barriers for holes by photoemission on MoS₂ and WS₂ of one or more layers. A change of insulator was 1.31 eV off (root mean square), where 0.5 was allowed and predicting no change gives 1.28. The values were 1.0 eV off, and the worst, one each of TiO₂ and ZnO, 2.5 eV. Three changes of channel on silica were 0.95 eV off, against 0.57. Six conduction edges by internal photoemission were from 0.4 eV too low to 1.4 eV too high. These figures are from before hydrogen was tethered to the anions in the melt. The channel's gap, which the barrier for electrons subtracts, is unchecked, as are the density, the permittivity and the bonds.", "properties": {}}, "caveats": ["By our own rule, a cell is partly crystallised if its cations' strongest Bragg peak is over half a perfect crystal's. Glassy ones have 0.15 to 0.4 of it, and some lie between.", "The hybrid's gaps of these glasses can miss those of real films by about 2 eV either way. Silica's is 9.9 eV against a measured 8.9 (Afanas'ev and Stesmans, 2000)."], "quench_ps": 14.1, "partly_crystallised": false, "density_g_cm3": 8.904, "optical_permittivity_zz": 4.236, "gap_ev": {"r2scan": 4.465, "hse06": 5.595, "dielectric_dependent_pbe0": 6.226, "dielectric_dependent_pbe0_with_vibrations": 6.002}, "cations": {"Be": {"anions_around": 4.0, "median_bond_angstrom": 1.632}, "Hf": {"anions_around": 6.469, "median_bond_angstrom": 2.109}}, "largest_force_left_ev_angstrom": 0.051, "structure_from_learned_potential": {"lattice_angstrom": [[10.858, 0.0, 0.0], [0.0, 10.858, 0.0], [0.0, 0.0, 10.858]], "sites_fractional": [["O", 0.2866, 0.2684, 0.7519], ["Hf", 0.4369, 0.9194, 0.7575], ["Hf", 0.123, 0.0406, 0.3176], ["O", 0.3251, 0.8677, 0.9061], ["Hf", 0.3615, 0.4289, 0.6377], ["O", 0.5789, 0.2498, 0.6646], ["O", 0.3701, 0.2649, 0.5325], ["Hf", 0.8219, 0.1981, 0.4569], ["O", 0.4544, 0.1652, 0.3309], ["O", 0.6907, 0.6081, 0.6421], ["Hf", 0.315, 0.2913, 0.3443], ["O", 0.2234, 0.5115, 0.7224], ["O", 0.1382, 0.6158, 0.9844], ["O", 0.2889, 0.7823, 0.4142], ["Hf", 0.343, 0.2289, 0.9316], ["Hf", 0.5457, 0.5489, 0.2236], ["O", 0.3523, 0.5746, 0.5163], ["O", 0.6385, 0.0697, 0.0047], ["Hf", 0.8481, 0.4716, 0.2543], ["O", 0.7556, 0.2935, 0.8313], ["O", 0.4432, 0.4478, 0.1009], ["Hf", 0.857, 0.9817, 0.2211], ["O", 0.3806, 0.6002, 0.9378], ["O", 0.0522, 0.2755, 0.6245], ["O", 0.7283, 0.4413, 0.1001], ["O", 0.0057, 0.0924, 0.1722], ["O", 0.8296, 0.874, 0.0722], ["O", 0.3769, 0.6798, 0.1722], ["O", 0.4035, 0.7783, 0.6384], ["O", 0.1905, 0.1678, 0.4381], ["Hf", 0.7232, 0.921, 0.9377], ["Hf", 0.1552, 0.9412, 0.8693], ["Hf", 0.931, 0.2173, 0.7601], ["O", 0.2741, 0.9654, 0.2249], ["O", 0.5173, 0.3021, 0.9207], ["O", 0.0752, 0.0858, 0.7693], ["O", 0.5696, 0.0192, 0.6712], ["Hf", 0.8155, 0.65, 0.7722], ["O", 0.7701, 0.856, 0.332], ["Hf", 0.5357, 0.4919, 0.9449], ["O", 0.6987, 0.0472, 0.4805], ["O", 0.2446, 0.4455, 0.2599], ["O", 0.6429, 0.8224, 0.5398], ["O", 0.8875, 0.0924, 0.6089], ["O", 0.2034, 0.0992, 0.991], ["Hf", 0.5355, 0.147, 0.5037], ["Be", 0.5871, 0.4042, 0.4116], ["O", 0.8946, 0.8626, 0.5429], ["Hf", 0.6094, 0.1618, 0.8311], ["Hf", 0.4044, 0.8347, 0.2864], ["Hf", 0.2058, 0.8181, 0.5826], ["O", 0.1121, 0.9633, 0.5092], ["Hf", 0.9192, 0.7471, 0.3912], ["Hf", 0.9823, 0.4418, 0.5378], ["O", 0.9164, 0.3357, 0.376], ["Hf", 0.1964, 0.1593, 0.6286], ["O", 0.9424, 0.2213, 0.9511], ["O", 0.0112, 0.8588, 0.2675], ["Hf", 0.2142, 0.5951, 0.3848], ["Hf", 0.6655, 0.4171, 0.6832], ["O", 0.0887, 0.6995, 0.4821], ["O", 0.5667, 0.834, 0.8756], ["O", 0.524, 0.6882, 0.3572], ["O", 0.1284, 0.7778, 0.7507], ["Hf", 0.5316, 0.6667, 0.542], ["Hf", 0.2642, 0.5275, 0.0923], ["O", 0.987, 0.4105, 0.8234], ["O", 0.409, 0.1457, 0.0933], ["Be", 0.2821, 0.0839, 0.1282], ["O", 0.5511, 0.4649, 0.5408], ["O", 0.8848, 0.6486, 0.2121], ["Hf", 0.4478, 0.7599, 0.0065], ["Hf", 0.013, 0.7181, 0.0928], ["O", 0.7242, 0.1072, 0.2391], ["Be", 0.6576, 0.9022, 0.4141], ["Hf", 0.0739, 0.2404, 0.0779], ["Hf", 0.8527, 0.4092, 0.961], ["O", 0.5042, 0.894, 0.1283], ["O", 0.897, 0.5633, 0.4247], ["O", 0.1527, 0.4442, 0.4756], ["O", 0.6819, 0.4891, 0.3329], ["Hf", 0.0886, 0.5775, 0.8105], ["O", 0.4657, 0.4137, 0.3315], ["O", 0.1404, 0.6444, 0.2119], ["Hf", 0.5494, 0.0694, 0.1867], ["O", 0.5897, 0.6417, 0.0544], ["O", 0.2753, 0.9833, 0.6796], ["O", 0.7126, 0.5119, 0.8533], ["O", 0.4917, 0.4771, 0.7595], ["Be", 0.9674, 0.9885, 0.5197], ["O", 0.8268, 0.3369, 0.6053], ["O", 0.209, 0.1898, 0.2146], ["O", 0.9382, 0.0609, 0.3893], ["O", 0.9117, 0.6184, 0.936], ["O", 0.4351, 0.0883, 0.8471], ["O", 0.9539, 0.5882, 0.6706], ["O", 0.7969, 0.8277, 0.7848], ["Hf", 0.7539, 0.9474, 0.6378], ["O", 0.9694, 0.3954, 0.1177], ["O", 0.2182, 0.3547, 0.0112], ["O", 0.6499, 0.2715, 0.4351], ["O", 0.0613, 0.8667, 0.9965], ["O", 0.7693, 0.0521, 0.8069], ["O", 0.5296, 0.9523, 0.3572]]}, "structure_after_r2scan": {"lattice_angstrom": [[10.95, 0.101, -0.076], [0.101, 10.577, -0.149], [-0.076, -0.149, 11.01]], "sites_fractional": [["O", 0.2901, 0.2646, 0.7451], ["Hf", 0.4411, 0.9136, 0.7658], ["Hf", 0.1197, 0.0393, 0.312], ["O", 0.3268, 0.8694, 0.9111], ["Hf", 0.3667, 0.4259, 0.6365], ["O", 0.5762, 0.2414, 0.6611], ["O", 0.372, 0.2608, 0.5263], ["Hf", 0.8168, 0.1992, 0.4608], ["O", 0.4514, 0.1654, 0.3183], ["O", 0.6929, 0.6009, 0.6448], ["Hf", 0.309, 0.2938, 0.3429], ["O", 0.2227, 0.507, 0.7166], ["O", 0.1362, 0.6173, 0.9807], ["O", 0.2838, 0.7906, 0.4139], ["Hf", 0.3412, 0.2329, 0.9251], ["Hf", 0.539, 0.5495, 0.2254], ["O", 0.3458, 0.5737, 0.5163], ["O", 0.6398, 0.0715, 0.0019], ["Hf", 0.8435, 0.4693, 0.2537], ["O", 0.7557, 0.2907, 0.8242], ["O", 0.4428, 0.4467, 0.0966], ["Hf", 0.8529, 0.984, 0.2265], ["O", 0.3804, 0.607, 0.942], ["O", 0.0539, 0.2767, 0.6194], ["O", 0.7283, 0.434, 0.0977], ["O", 1.0, 0.0979, 0.1758], ["O", 0.8324, 0.8738, 0.075], ["O", 0.3774, 0.6864, 0.1774], ["O", 0.4105, 0.7746, 0.6384], ["O", 0.1932, 0.1638, 0.4329], ["Hf", 0.7305, 0.917, 0.9364], ["Hf", 0.156, 0.9411, 0.8704], ["Hf", 0.9368, 0.2218, 0.7584], ["O", 0.2712, 0.9647, 0.2188], ["O", 0.5153, 0.3032, 0.9157], ["O", 0.0793, 0.0874, 0.7673], ["O", 0.5822, 0.0022, 0.6919], ["Hf", 0.8199, 0.6381, 0.7713], ["O", 0.767, 0.8588, 0.3341], ["Hf", 0.5364, 0.4949, 0.945], ["O", 0.7001, 0.0449, 0.4907], ["O", 0.2474, 0.4475, 0.2512], ["O", 0.6557, 0.8132, 0.5422], ["O", 0.8879, 0.0946, 0.6117], ["O", 0.2015, 0.1001, 0.9896], ["Hf", 0.5302, 0.1395, 0.4888], ["Be", 0.5832, 0.4039, 0.4088], ["O", 0.9014, 0.8625, 0.5427], ["Hf", 0.6117, 0.158, 0.8255], ["Hf", 0.4043, 0.8447, 0.2982], ["Hf", 0.2095, 0.8157, 0.5845], ["O", 0.1138, 0.9697, 0.5198], ["Hf", 0.9197, 0.7473, 0.3894], ["Hf", 0.9859, 0.442, 0.5302], ["O", 0.9106, 0.3315, 0.3741], ["Hf", 0.1957, 0.1519, 0.6217], ["O", 0.9441, 0.224, 0.9485], ["O", 0.01, 0.8606, 0.2668], ["Hf", 0.2162, 0.5964, 0.3789], ["Hf", 0.6638, 0.4109, 0.6834], ["O", 0.0892, 0.6981, 0.4778], ["O", 0.568, 0.8321, 0.8918], ["O", 0.5196, 0.6918, 0.3619], ["O", 0.1338, 0.7742, 0.7492], ["Hf", 0.5361, 0.6651, 0.5426], ["Hf", 0.2636, 0.5326, 0.0891], ["O", 0.9818, 0.413, 0.8212], ["O", 0.4028, 0.1503, 0.0852], ["Be", 0.2796, 0.0863, 0.1252], ["O", 0.5481, 0.4624, 0.5404], ["O", 0.8876, 0.6468, 0.212], ["Hf", 0.4477, 0.7678, 0.0184], ["Hf", 0.0092, 0.7207, 0.0912], ["O", 0.72, 0.1122, 0.2443], ["Be", 0.6579, 0.9016, 0.4258], ["Hf", 0.0731, 0.241, 0.0773], ["Hf", 0.8526, 0.4106, 0.9628], ["O", 0.509, 0.9036, 0.1483], ["O", 0.8919, 0.5644, 0.4231], ["O", 0.1506, 0.4386, 0.457], ["O", 0.6775, 0.4877, 0.3309], ["Hf", 0.0941, 0.5794, 0.8066], ["O", 0.4617, 0.4156, 0.3306], ["O", 0.1421, 0.6492, 0.2061], ["Hf", 0.551, 0.0854, 0.1694], ["O", 0.5876, 0.6435, 0.063], ["O", 0.2803, 0.9784, 0.6829], ["O", 0.7106, 0.5117, 0.8558], ["O", 0.4921, 0.4814, 0.7591], ["Be", 0.9692, 0.9916, 0.5223], ["O", 0.8272, 0.3431, 0.6021], ["O", 0.2064, 0.1916, 0.2121], ["O", 0.9376, 0.0608, 0.3927], ["O", 0.9083, 0.6198, 0.9396], ["O", 0.4364, 0.0874, 0.8471], ["O", 0.9609, 0.588, 0.667], ["O", 0.7954, 0.8182, 0.7849], ["Hf", 0.7624, 0.9441, 0.6426], ["O", 0.9685, 0.3986, 0.1193], ["O", 0.2129, 0.3576, 0.0073], ["O", 0.6441, 0.2684, 0.4322], ["O", 0.058, 0.8678, 0.9898], ["O", 0.7786, 0.0486, 0.8136], ["O", 0.5173, 0.9541, 0.3984]]}, "run_times": ["r²SCAN and HSE06 on the channel in our DFT code, 2 runs (3 to 12 atoms): 10 to 58 s each on 16 vCPUs (AMD EPYC).", "melt, quench and vibrations of the glass with PET-MAD, 6 runs (104 atoms): 2,281 to 2,843 s each on 4 vCPUs (AMD EPYC).", "r²SCAN relaxation of the glass in our DFT code, 6 runs (104 atoms): 133 to 531 s each on 16 vCPUs (AMD EPYC).", "levels of the glass in our DFT code, once with HSE06 and twice with dielectric-dependent PBE0, 6 runs (104 atoms): 481 to 760 s each on 16 vCPUs (AMD EPYC).", "melt and quench of the film with PET-MAD, 16 runs (131 atoms): 1,726 to 3,492 s each on 4 vCPUs (AMD EPYC).", "relaxation of the sheet on the film with PET-MAD and D3, 16 runs (167 atoms): 483 to 1,497 s each on 4 vCPUs (AMD EPYC).", "r²SCAN+rVV10 relaxation of the stack in our DFT code, 16 runs (167 atoms): 100 to 223 s each on 16 vCPUs (AMD EPYC, Intel Xeon)."]}